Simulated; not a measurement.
{"formula": "CaAlF5", "space_group": "C2/c", "property": "Seebeck coefficient against doping and temperature", "of": {"carriers": "electrons"}, "method": {"name": "Boltzmann equation at a constant relaxation time, on HSE06's bands with spin–orbit coupling, as our own script fitted them to its levels and r²SCAN's", "program": "The DFT code and BoltzTraP2 26.3.1"}, "notes": ["BoltzTraP2 interpolated the bands from 125 k-points that symmetry leaves distinct, and misses further points near the edges by about 1 meV.", "Each mass is that of one parabolic band with as many electrons and the same conductivity or Seebeck coefficient.", "The values without an axis are for grains of all orientations side by side. In so low a symmetry the axes are the conductivity's principal ones, which are found anew at each doping and temperature.", "While one sign of carrier conducts, the coefficient depends on how the relaxation time changes with energy, and not on its length. The second set of values has scattering in proportion to the density of states, which in doped crystals missed measurements by more, nearly always falling short, and sometimes had the wrong sign.", "The highest power factor is sought among the dopings of 10¹⁷ to 10²¹ per cm³ that give the coefficient the carriers' own sign, and leave the Fermi level within 0.5 eV of the gap.", "Doping only moves the Fermi level in the static crystal's bands, which is crude at 10²¹ per cm³. Phonon drag and polarons are left out, and whether the crystal can be so doped or so heated isn't calculated.", "The remaining notes are on the crystal's structure and ground state.", "The gap of a halide in r²SCAN is typically 25 to 35% too narrow, by our tests."], "caution": "Some of these results are doubtful; see the notes after them.", "values": {"net_doping_per_cm3": [1e+18, 1e+19, 1e+20, 1e+21], "seebeck_coefficient_microvolt_per_K": {"300 K": [-421, -229, -77, null], "600 K": [-511, -315, -136, null], "900 K": [-564, -367, -180, null]}, "seebeck_coefficient_with_scattering_by_density_of_states_microvolt_per_K": {"300 K": [-373, -186, -53, null], "600 K": [-464, -270, -101, null], "900 K": [-516, -320, -139, null]}, "seebeck_coefficient_by_axis_microvolt_per_K": {"best conducting": {"300 K": [-421, -229, -77, null], "600 K": [-511, -315, -136, null], "900 K": [-563, -366, -179, null]}, "second": {"300 K": [-421, -229, -77, null], "600 K": [-511, -315, -137, null], "900 K": [-564, -367, -180, null]}, "third": {"300 K": [-422, -230, -77, null], "600 K": [-511, -315, -136, null], "900 K": [-564, -366, -179, null]}}, "conductivity_over_relaxation_time_1e18_per_ohm_m_s": {"300 K": [0.049, 0.49, 4.8, null], "600 K": [0.048, 0.48, 4.8, null], "900 K": [0.048, 0.47, 4.7, null]}, "conductivity_over_relaxation_time_by_axis_1e18_per_ohm_m_s": {"best conducting": {"300 K": [0.05, 0.5, 4.9, null], "600 K": [0.05, 0.49, 4.9, null], "900 K": [0.049, 0.49, 4.8, null]}, "second": {"300 K": [0.05, 0.5, 4.9, null], "600 K": [0.049, 0.49, 4.9, null], "900 K": [0.049, 0.49, 4.8, null]}, "third": {"300 K": [0.046, 0.46, 4.6, null], "600 K": [0.046, 0.46, 4.5, null], "900 K": [0.045, 0.45, 4.5, null]}}, "fermi_level_above_the_conduction_band_bottom_eV": {"300 K": [-0.06, 0.01, 0.13, null], "600 K": [-0.18, -0.05, 0.12, null], "900 K": [-0.31, -0.13, 0.09, null]}, "conductivity_mass_in_electron_masses": {"300 K": [0.58, 0.58, 0.59, null], "600 K": [0.58, 0.58, 0.59, null], "900 K": [0.59, 0.59, 0.6, null]}, "seebeck_mass_in_electron_masses": {"300 K": [0.57, 0.57, 0.58, null], "600 K": [0.57, 0.57, 0.58, null], "900 K": [0.57, 0.58, 0.58, null]}, "highest_power_factor_over_relaxation_time_1e10_W_per_m_K2_s": {"300 K": 3.2, "600 K": 8.9, "900 K": 16}, "doping_at_that_power_factor_per_cm3": {"300 K": 4e+19, "600 K": 1e+20, "900 K": 2e+20}, "seebeck_coefficient_at_that_power_factor_microvolt_per_K": {"300 K": -128, "600 K": -131, "900 K": -134}, "gap_of_these_bands_eV": 9.63}, "structure": {"cell": {"a": 8.722, "b": 6.311, "c": 7.324, "beta": 114.95}, "sites": [["Ca", "4e", 0, 0.4553, 0.25], ["Al", "4a", 0, 0, 0], ["F", "4e", 0, 0.0598, 0.25], ["F", "8f", 0.0123, 0.2836, 0.9725], ["F", "8f", 0.2219, 0.0188, 0.6139]], "relaxed_in": "r²SCAN", "starting_structure": "a measured one from the Crystallography Open Database"}, "ground_state": {"method": "r²SCAN", "program": "dft", "energy_above_hull_meV_per_atom": 5, "magnetic_order": "none"}, "notes_on_the_results": {"notes": ["The bands are r²SCAN's, corrected by a fit to HSE06's own levels at 54 k-points. Near the edges the fit misses a point that is left out of it by about 1 meV, on average.", "The bands have a gap of 9.63 eV, against a gap of 8.21 eV in r²SCAN with spin–orbit coupling.", "Within 0.3 eV of their bottom, the conduction bands have minima at Γ (one valley).", "A null Seebeck coefficient at one doping is where the Fermi level would lie over 0.5 eV beyond the gap, which wasn't calculated."], "on_the_method": {"known_error": "In our only tests with gaps over 1 eV in r²SCAN, on three oxides and TiCoSb, whose gaps reach 2.2 eV, it fell short of all 14 measured coefficients, typically by a third."}}, "run_times": {"this_property": ["r²SCAN+SOC single point with band energies, 4 runs (14 atoms, 60 k-points): from 8 s (bands at 5 k-points) to 22 s (bands at 72 k-points) on 16 vCPUs (AMD EPYC), summing to 55 s.", "Gaussian-process model of a hybrid's correction to the bands, 3 runs: 1 to 2 s each on 4 vCPUs (Intel Xeon), summing to 5 s.", "HSE06+SOC single point with band energies, 2 runs (14 atoms, 18 k-points, light settings): 1.8 min (bands at 20 k-points) and 2.2 min (bands at 26 k-points) on 16 vCPUs (AMD EPYC).", "BoltzTraP2, band interpolation and Boltzmann transport (14 atoms, 12 bands, 125 irreducible k-points): 6 s on 4 vCPUs (Intel Xeon).", "BoltzTraP2, band interpolation and search for valleys (14 atoms, 12 bands, 125 irreducible k-points): 3 s on 4 vCPUs (Intel Xeon).", "Together these used 80 vCPU-minutes."]}}